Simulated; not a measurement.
{"formula": "Ti3MnGa2C2", "space_group": "P3m1", "property": "plasma frequency and Fermi velocity", "method": {"name": "r²SCAN", "program": "The DFT code and BoltzTraP2 26.3.1", "known_error": "In our tests on 28 metals, its plasma frequencies missed the measured ones by 13% in the median and were mostly too high, most of all in the magnets Fe and FeSn, at 1.7 and 2.6 times the measured."}, "notes": ["BoltzTraP2 interpolated the bands from 836 irreducible k-points. The sums over the Fermi surface are at 300 K, without spin–orbit coupling. The plasma frequency is Drude's, unscreened. All electrons are taken to have one mean free path λ, which isn't calculated. Correlations that make electrons heavier are left out.", "These are the figures of the magnetic order that is given, and can change much with that order.", "The remaining notes are on the crystal's structure and ground state.", "r²SCAN can give a metal moments that are too large, or that the real one lacks, and can choose the wrong order."], "caution": "The crystal's structure or ground state is in some doubt; see the notes after the results.", "values": {"plasma_frequency_eV": 2.97, "rms_fermi_velocity_1e5_m_per_s": 2.72, "resistivity_times_mean_free_path_1e-16_ohm_m2": 18.7, "lowest_plasma_frequency_eV": 1.53, "highest_plasma_frequency_eV": 3.47, "resistivity_times_mean_free_path_along_best_axis_1e-16_ohm_m2": 13.6, "resistivity_times_mean_free_path_along_worst_axis_1e-16_ohm_m2": 77.4}, "structure": {"cell": {"a": 3.037, "c": 13.037}, "sites": [["Ti", "1a", 0, 0, 0], ["Ti", "1a", 0, 0, 0.3346], ["Ti", "1b", "1/3", "2/3", 0.5114], ["Mn", "1b", "1/3", "2/3", 0.8352], ["Ga", "1a", 0, 0, 0.6781], ["Ga", "1b", "1/3", "2/3", 0.1668], ["C", "1c", "2/3", "1/3", 0.4229], ["C", "1c", "2/3", "1/3", 0.9091]], "relaxed_in": "r²SCAN", "starting_structure": "a calculated one from the Open Quantum Materials Database"}, "ground_state": {"method": "r²SCAN", "program": "dft", "energy_above_hull_meV_per_atom": 101, "magnetic_order": "antiferromagnetic", "kind_of_order_is_decided_in_this_method": false}, "notes_on_the_results": {"notes": ["The plasma frequency is 3.47 eV in the ab plane and 1.53 along c, with a root mean square of 2.97. On their own k-mesh, these sums have 0.59 states per eV and atom at the Fermi level.", "The resistivity times λ is 13.6 × 10⁻¹⁶ Ω m² in the ab plane and 77.4 along c, with a harmonic mean of 18.7.", "The remaining notes are on the crystal's structure and ground state.", "The magnetic order is undecided, since the lowest states are too close to rank with confidence."]}, "run_times": {"this_property": ["r²SCAN single point with band energies, 8 runs (16 atoms, 512 k-points, spin-polarised): from 21 s (bands at 48 k-points) to 94 s (bands at 418 k-points) on 16 vCPUs (AMD EPYC), summing to 8.8 min.", "BoltzTraP2, band interpolation and Boltzmann transport, 4 runs (16 atoms, 20 bands): from 8 s (48 irreducible k-points) to 15 s (836 irreducible k-points) on 4 vCPUs (AMD EPYC), summing to 40 s.", "Together these used 2.4 vCPU-hours."]}}